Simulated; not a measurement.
{"material": "amorphous Si₆₈Ca₂₆Mg₆ oxide", "nominal_atomic_percent": {"Ca": 9.7, "Mg": 2.24, "O": 62.69, "Si": 25.37}, "how_its_cells_were_made": "The learned potential PET-MAD-S 1.6 cooled 6 melts of about 100 atoms (starting temperature 3500 to 4200 K) at 77 to 93 K/ps, with its pressure corrected to DFT's, to 45% of their starting temperature, and then to 300 K in a few ps. VASP, in r²SCAN+rVV10 without spin, then relaxed each glass's atoms and volume at 0 K. Springs kept the hot anions from pairing. So fast a quench leaves more disorder than a real glass has, and the composition may really crystallise or unmix.", "cell": "Number 1 of 6. One cell's values scatter about the glass's.", "atoms_in_the_cell": {"Ca": 10, "Mg": 2, "O": 64, "Si": 26}, "structure": {"method": "A learned potential's quench, last relaxed in r²SCAN+rVV10 by our DFT code.", "cubic_cell_side_angstrom": 11.315, "positions_angstrom": {"Ca": [[9.4, 0.22, 2.93], [8.82, 4.83, 3.77], [5.1, 10.55, 9.88], [2.56, 4.74, 8.53], [2.38, 1.08, 7.94], [0.93, 2.88, 5.31], [11.03, 2.65, 1.22], [5.19, 11.3, 2.16], [8.71, 1.99, 6.59], [8.16, 4.14, 10.09]], "Mg": [[7.71, 0.77, 0.09], [11.2, 5.67, 7.31]], "O": [[1.35, 6.4, 3.77], [4.87, 11.11, 4.74], [8.37, 8.74, 8.77], [2.5, 10.04, 4.91], [10.05, 4.56, 0.03], [0.89, 0.06, 0.12], [7.81, 3.78, 5.42], [4.51, 8.91, 6.1], [0.72, 1.83, 3.25], [11.14, 1.97, 7.1], [0.85, 4.72, 1.63], [6.12, 8.99, 3.89], [1.43, 5.07, 6.17], [2.25, 7.57, 5.9], [7.28, 7.32, 6.39], [9.17, 2.9, 8.59], [0.28, 4.09, 8.57], [8.78, 11.02, 7.58], [3.58, 10.82, 0.68], [3.39, 1.7, 10.39], [9.24, 8.99, 5.84], [5.97, 5.07, 6.9], [2.6, 1.23, 5.72], [7.75, 6.13, 8.66], [6.23, 2.47, 6.93], [6.89, 3.84, 2.44], [11.25, 1.71, 9.78], [5.21, 3.61, 4.74], [10.98, 4.39, 4.08], [3.64, 8.6, 9.52], [4.68, 5.08, 2.53], [9.75, 0.72, 0.51], [5.71, 0.88, 0.04], [0.46, 6.68, 11.17], [8.22, 7.18, 10.96], [4.75, 0.6, 8.13], [2.88, 3.33, 3.44], [7.81, 2.71, 0.32], [8.38, 9.62, 2.63], [3.85, 5.89, 9.94], [7.49, 10.85, 9.94], [0.93, 8.78, 9.73], [5.42, 7.25, 8.26], [10.19, 6.96, 9.16], [2.3, 9.63, 7.5], [3.67, 2.97, 7.73], [3.58, 5.58, 4.8], [5.65, 2.77, 9.48], [8.89, 0.26, 5.1], [9.24, 2.75, 2.65], [1.26, 6.58, 8.47], [2.49, 10.91, 9.67], [5.65, 7.8, 10.8], [6.42, 5.45, 0.42], [10.16, 10.55, 9.71], [4.89, 3.29, 0.67], [10.42, 6.21, 2.2], [6.84, 7.56, 1.88], [7.29, 1.05, 2.21], [9.78, 6.35, 6.08], [6.87, 10.13, 6.15], [3.21, 0.74, 3.22], [8.25, 7.29, 4.06], [2.22, 1.86, 1.13]], "Si": [[6.77, 7.04, 0.38], [0.44, 7.23, 9.65], [2.22, 1.95, 2.73], [3.25, 0.18, 4.75], [8.65, 7.3, 9.39], [11.0, 5.59, 0.75], [2.12, 6.13, 5.19], [4.56, 7.24, 9.66], [2.88, 9.01, 6.1], [0.3, 5.41, 3.07], [5.7, 4.42, 1.47], [6.57, 6.43, 7.51], [2.28, 9.41, 9.13], [8.73, 7.45, 5.65], [4.08, 4.37, 3.87], [10.78, 2.71, 8.51], [5.62, 9.74, 5.25], [7.49, 8.43, 3.11], [7.82, 2.56, 1.93], [8.69, 10.32, 9.05], [6.31, 3.78, 5.94], [4.91, 2.17, 10.82], [10.82, 0.37, 10.67], [5.03, 2.17, 8.03], [8.48, 10.4, 6.08], [2.52, 0.5, 0.0]]}}, "density": {"method": "The volume that VASP's r²SCAN+rVV10 gave after the learned potential's quench.", "known_error": "It was 4% from the measured density (root mean square) in 45 oxide glasses and dense films.", "g_per_cm3": 2.53}, "thermal_conductivity": {"method": "Calculated by the harmonic theory of Allen and Feldman, in r²SCAN+rVV10 without spin, by our plane-wave PAW DFT code. That relaxed the cell's atoms again at its volume, to 0.003 eV/Å, and found its force constants by perturbation theory, at 500 eV and Γ. They were interpolated to 4×4×4 wavevectors, with the long-ranged forces of the Born charges. A mode's diffusivity sums its couplings to the others by the heat flux, and we gave that sum's delta function a Gaussian's standard deviation of 1.3 meV, which is four spacings of the lower half of the modes. The modes have Bose–Einstein statistics, and the structure is frozen at every temperature. Anharmonicity, the long free paths of sound waves, any electrons' heat and a film's interfaces are left out.", "known_error": "It usually reads low, and it failed its check on films. For about 55 bulk oxide glasses at room temperature, it gave a median 0.8 of the measured value, and 0.65 to 1.1 for eight in ten. About a quarter of those were measured as diffusivities, which we multiplied by our own heat capacities. For 19 oxide and nitride films the median was 0.8 too, but that range was 0.5 to 1.6, and it predicted the changes between one laboratory's films no better than assuming none. In–Zn and In–Ga–Zn oxides read 0.45 to 0.75, and no oxide of Hf or Zr could be checked. Other temperatures are nearly unchecked, and the cold values can be much lower still, as Si₃N₄'s was at 100 K.", "at_300_k_w_per_m_k": 0.844, "along_x_y_and_z_at_300_k_w_per_m_k": [0.768, 0.818, 0.944], "by_temperature_w_per_m_k": {"100 K": 0.436, "150 K": 0.6, "200 K": 0.71, "250 K": 0.787, "300 K": 0.844, "400 K": 0.92, "500 K": 0.967, "600 K": 0.997}}, "dielectric_response": {"method": "Perturbation theory in r²SCAN+rVV10 by our DFT code, on a shifted 2×2×2 mesh, with the ions' part from the harmonic modes at Γ. One soft mode can dominate that part in a cell.", "known_error": "These weren't themselves checked against measurements. In 356 oxide cells both constants were a median 2% above those of a method in VASP, whose static constant erred by about 25% against measured oxides. That one was 1.6 to 1.8 times too high for five of nine films with much La or Zr, and only 0.4 to 0.6 of the four highest measured constants, those of Nb₂O₅, SrTa₂O₆, LaLuO₃ and a bismuth borate.", "electronic_dielectric_constant": 2.41, "static_dielectric_constant": 6.39, "mean_born_charges_e": {"Ca": 2.32, "Mg": 1.95, "O": -1.69, "Si": 3.13}}, "run_times": ["r²SCAN+rVV10 relaxation, perturbation theory with a field and Allen–Feldman sums in our DFT code (102 atoms): 533 s on 16 vCPUs (AMD EPYC)."]}